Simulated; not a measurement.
{"formula": "CdZnSeS", "space_group": "P3m1", "property": "Seebeck coefficient against doping and temperature", "of": {"carriers": "electrons"}, "method": {"name": "Boltzmann equation at a constant relaxation time, on r²SCAN's bands with spin–orbit coupling", "program": "The DFT code and BoltzTraP2 26.3.1", "known_error": "In our only tests with gaps over 1 eV in r²SCAN, on three oxides and TiCoSb, whose gaps reach 2.2 eV, it fell short of all 14 measured coefficients, typically by a third."}, "notes": ["BoltzTraP2 interpolated the bands from 107 k-points that symmetry leaves distinct, and misses further points near the edges by about 1 meV.", "Each mass is that of one parabolic band with as many electrons and the same conductivity or Seebeck coefficient.", "The values without an axis are for grains of all orientations side by side.", "While one sign of carrier conducts, the coefficient depends on how the relaxation time changes with energy, and not on its length. The second set of values has scattering in proportion to the density of states, which in doped crystals missed measurements by more, nearly always falling short, and sometimes had the wrong sign.", "The highest power factor is sought among the dopings of 10¹⁷ to 10²¹ per cm³ that give the coefficient the carriers' own sign, and leave the Fermi level within 0.5 eV of the gap.", "Doping only moves the Fermi level in the static crystal's bands, which is crude at 10²¹ per cm³. Phonon drag and polarons are left out, and whether the crystal can be so doped or so heated isn't calculated.", "The remaining notes are on the crystal's structure and ground state.", "The gap in r²SCAN is typically 20 to 30% too narrow, by our tests."], "caution": "Some of these results are doubtful; see the notes after them.", "values": {"net_doping_per_cm3": [1e+18, 1e+19, 1e+20, 1e+21], "seebeck_coefficient_microvolt_per_K": {"300 K": [-250, -92, -26, null], "600 K": [-341, -161, -51, null], "900 K": [-398, -210, -76, null]}, "seebeck_coefficient_with_scattering_by_density_of_states_microvolt_per_K": {"300 K": [-199, -56, -7, null], "600 K": [-284, -110, -16, null], "900 K": [-336, -151, -28, null]}, "seebeck_coefficient_by_axis_microvolt_per_K": {"a": {"300 K": [-250, -92, -26, null], "600 K": [-341, -160, -51, null], "900 K": [-397, -210, -76, null]}, "c": {"300 K": [-250, -93, -25, null], "600 K": [-342, -161, -51, null], "900 K": [-399, -211, -75, null]}}, "conductivity_over_relaxation_time_1e18_per_ohm_m_s": {"300 K": [0.18, 1.7, 12, null], "600 K": [0.17, 1.6, 12, null], "900 K": [0.15, 1.5, 11, null]}, "conductivity_over_relaxation_time_by_axis_1e18_per_ohm_m_s": {"a": {"300 K": [0.18, 1.6, 12, null], "600 K": [0.16, 1.5, 12, null], "900 K": [0.15, 1.4, 11, null]}, "c": {"300 K": [0.19, 1.7, 12, null], "600 K": [0.17, 1.6, 12, null], "900 K": [0.16, 1.5, 12, null]}}, "undoped_seebeck_coefficient_microvolt_per_K": {"600 K": -621, "900 K": -435}, "undoped_seebeck_coefficient_with_scattering_by_density_of_states_microvolt_per_K": {"600 K": -873, "900 K": -588}, "undoped_seebeck_coefficient_by_axis_microvolt_per_K": {"a": {"600 K": -508, "900 K": -356}, "c": {"600 K": -884, "900 K": -614}}, "undoped_conductivity_over_relaxation_time_1e18_per_ohm_m_s": {"600 K": 0.00015, "900 K": 0.008}, "undoped_conductivity_over_relaxation_time_by_axis_1e18_per_ohm_m_s": {"a": {"600 K": 0.00016, "900 K": 0.0084}, "c": {"600 K": 0.00013, "900 K": 0.0073}}, "undoped_carriers_of_each_sign_per_cm3": {"600 K": 750000000000000.0, "900 K": 4.5e+16}, "fermi_level_above_the_conduction_band_bottom_eV": {"300 K": [0.0, 0.1, 0.42, null], "600 K": [-0.07, 0.08, 0.41, null], "900 K": [-0.16, 0.04, 0.4, null]}, "conductivity_mass_in_electron_masses": {"300 K": [0.16, 0.17, 0.24, null], "600 K": [0.17, 0.18, 0.24, null], "900 K": [0.18, 0.19, 0.25, null]}, "seebeck_mass_in_electron_masses": {"300 K": [0.15, 0.15, 0.18, null], "600 K": [0.15, 0.16, 0.18, null], "900 K": [0.16, 0.16, 0.19, null]}, "highest_power_factor_over_relaxation_time_1e10_W_per_m_K2_s": {"300 K": 1.5, "600 K": 4.1, "900 K": 7.5}, "doping_at_that_power_factor_per_cm3": {"300 K": 5e+18, "600 K": 1e+19, "900 K": 3e+19}, "seebeck_coefficient_at_that_power_factor_microvolt_per_K": {"300 K": -132, "600 K": -136, "900 K": -134}, "gap_of_these_bands_eV": 1.03}, "structure": {"cell": {"a": 4.041, "c": 6.775}, "sites": [["Cd", "1a", 0, 0, 0], ["Zn", "1b", "1/3", "2/3", 0.4721], ["Se", "1b", "1/3", "2/3", 0.833], ["S", "1a", 0, 0, 0.3733]], "relaxed_in": "r²SCAN", "starting_structure": "a calculated one from the Materials Project"}, "ground_state": {"method": "r²SCAN", "program": "dft", "energy_above_hull_meV_per_atom": 87, "magnetic_order": "none"}, "notes_on_the_results": {"notes": ["The bands have a gap of 1.03 eV, against a gap of 1.15 eV without spin–orbit coupling.", "Within 0.3 eV of their bottom, the conduction bands have minima at Γ (one valley).", "The undoped values hang on the gap, and the coefficient above all on the assumption that electrons and holes have the same relaxation time. At 600 and 900 K they hold only for a perfect crystal, since a real one's defects can outnumber so few carriers. At 600 K the coefficient can be tens of μV/K off, since the sums count no state over 18 kT from the Fermi level. At 300 K the gap is too wide for the sums to give them.", "A null Seebeck coefficient at one doping is where the Fermi level would lie over 0.5 eV beyond the gap, which wasn't calculated."]}, "run_times": {"this_property": ["r²SCAN+SOC single point with band energies, 4 runs (4 atoms, 144 k-points): from 16 s (bands at 3 k-points) to 27 s (bands at 29 k-points) on 4 vCPUs (Intel Xeon), summing to 95 s.", "BoltzTraP2, band interpolation and Boltzmann transport (4 atoms, 8 bands, 107 irreducible k-points): 13 s on 4 vCPUs (AMD EPYC).", "BoltzTraP2, band interpolation and search for valleys (4 atoms, 8 bands, 107 irreducible k-points): 20 s on 4 vCPUs (AMD EPYC).", "Together these used 8.5 vCPU-minutes."]}}